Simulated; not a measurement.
{"property": "adsorption energy", "adsorbate": "SiMe3(OMe)", "adsorbate_name": "methoxytrimethylsilane", "adsorbate_formula": "C4H12OSi", "surface": "α-cristobalite SiO₂(101) with 4.9 single silanols per nm²", "series": ["Adsorption of trimethylsilyl compounds, Me3SiX, on α-cristobalite SiO₂(101) with 4.9 single silanols per nm², changing the group X", "Adsorption of the methoxysilanes on α-cristobalite SiO₂(101) with 4.9 single silanols per nm², changing the number of methoxy groups", "Adsorption of SiMe3(OMe) on hydroxylated crystalline oxides, changing the oxide", "Adsorption of SiMe3(OMe) on hydroxylated SiO₂, changing its form and face", "Adsorption of SiMe3(OMe) on the metals, nitrides and oxides that meet in selective deposition, changing the surface"], "definition": "The energy of the slab with one adsorbate, less those of the relaxed clean slab and the free adsorbate, so that a negative one means binding. It has no zero-point, thermal or spin–orbit term.", "method": "Plane-wave PAW DFT, with a dipole correction and Gaussian smearing of 0.01 eV, extrapolated to none. r²SCAN+rVV10 relaxed the slabs at a cutoff of 570 eV with the Γ point. rev-vdW-DF2, RPBE-D3, HSE06-D3 and ωB97M-V are self-consistent single points on those structures, at 510 eV (570 for ωB97M-V). D3 is the dftd3 library's, with zero damping for RPBE and Becke–Johnson damping for HSE06. The free adsorbate is in a box, at Γ, relaxed from a conformer that the learned potential OrbMol chose. The DFT code's cutoffs are the middle of a smooth edge, and its single points have its search for lower electronic states. The slab's runs have no spin, and that with the adsorbate was tested for a magnetic state.", "slab": "The slab was cut from the bulk crystal, with two sheets of tetrahedra. Its lowest layers are held at the bulk's places, and their cut bonds are capped with H. Its top was annealed with the learned potential PET-MAD-S 1.6, and r²SCAN+rVV10 then chose among several forms. Its cell has 64 O, 32 Si and 16 H, and one adsorbate on one side, which is 0.61 per nm².", "search": "The learned potential PET-MAD with D3 and another learned potential proposed poses from 240 starts and 48 further moves. DFT took a few steps in 10 trials, and went on to relax 5. The search was for the whole molecule, and didn't look for its reactions, whose products may lie much lower. Starts were put in contact, so a barrier may lie between the gas and a structure here.", "known_errors": "Against 14 measured energies of small molecules on hydroxylated silica, r²SCAN+rVV10 failed our check. It missed them by 0.51 eV on average (95% of their mean), mostly binding too strongly, and changes between like cases by 0.30 eV (326%). The other methods' errors in the energies were 83% in rev-vdW-DF2, 78% in RPBE-D3, 101% in HSE06-D3 and 93% in ωB97M-V. All but one of those cases set a powder against the best site of a small patch of glass, which has deep hollows and strained Si. They leave out additions across a Si–O bond, by a rule made after the first results. On quartz, the one crystal, r²SCAN+rVV10's error was 5%. None of those adsorbates had Si. In 76 adsorptions of molecules on silicon and, less often, its oxide and nitride, mostly weak ones, the mean differences from our values corrected to CCSD(T) were 8% (0.05 eV) for r²SCAN+rVV10, 10% for rev-vdW-DF2, 12% for ωB97M-V, 15% for RPBE-D3 and 17% for HSE06-D3. In 70 random cases, two searches that were at least as thorough as this one differed by over 0.05 eV in five (by up to 1.2 eV, or about 50%), and in a sixth only one of them found a minimum with the molecule whole. So a lower structure is missed in a few per cent or more. In 25 cases, 1.3 to 2 times the area moved the energy by 0.02 eV on average (1%), and 0.19 at most. In 27 cases on nine crystalline faces, a slab half as thick again moved it by 0.01 eV on average (1%) and 0.08 at most, but on rutile TiO₂(110) the thickness moved it by up to 0.3 eV (12%).", "adsorption_energy_eV": {"r²SCAN+rVV10": -0.84, "rev-vdW-DF2": -0.79, "RPBE-D3": -0.78, "HSE06-D3": -0.9, "ωB97M-V": -0.84}, "agreement": "The 5 functionals agree on the sign. They span 0.12 eV, or 14% of r²SCAN+rVV10's value.", "log10_of_the_desorption_rate_per_s": {"about": "Only an estimate, which takes the binding energy for the barrier. Its prefactor of 1e16 per second is assumed, and could be off by two or three powers of ten. Each 0.1 eV of error in the energy is about another, and r²SCAN+rVV10 mostly binds too strongly, so the true rate is probably higher, and may lie outside the range. A reaction may come first.", "150 °C": {"r²SCAN+rVV10": 6, "range_over_the_functionals": [5, 7]}, "300 °C": {"r²SCAN+rVV10": 9, "range_over_the_functionals": [8, 9]}}, "in_r²SCAN+rVV10": {"geometry": {"about": "A bond here is a distance within 0.4 Å of the sum of two covalent radii, or 0.3 Å with H.", "binding": "No atom of it is within bonding distance of the surface. It accepts 1 hydrogen bond.", "hydrogen_bonds_ang": [{"surface O–H···O": 1.61}], "height_of_its_lowest_C_over_the_outermost_O_ang": 1.43, "its_most_changed_bonds_free_and_adsorbed_ang": {"Si–O": [[1.653, 1.68]], "C–O": [[1.413, 1.431]], "Si–C": [[1.868, 1.857], [1.868, 1.858], [1.858, 1.862]]}, "largest_move_in_the_slab_but_for_H_ang": {"O": 0.28}, "shortest_distance_to_its_periodic_images_ang": 7.64}, "parts_of_the_energy_eV": {"straining_the_slab": 0.17, "straining_the_adsorbate": 0.03, "joining_the_two_in_those_shapes": -1.04}, "rVV10's_term_within_the_whole_eV": -0.32, "bader_charges_e": {"net_on_the_adsorbate's_atoms": 0.05, "at_its_closest_bonds_before_and_after": {"surface H (which had bonds to 1 O)": [0.62, 0.66], "adsorbate O (which had bonds to 1 C and 1 Si)": [-1.42, -1.41]}}, "dipole_of_the_free_adsorbate_debye": 0.98, "shift_of_the_vacuum_level_on_adsorption_eV": -0.4, "structure": {"about": "In Å, from the slab's nearest atom, with z along the outward normal.", "cell_ang": [[12.857, 0.0, 0.0], [-2.052, 12.692, 0.0], [0.0, 0.0, 29.0]], "adsorbate": ["Si -1.78 -1.14 1.83", "C -1.66 -1.42 3.67", "H -2.65 -1.44 4.13", "H -1.08 -0.63 4.16", "H -1.18 -2.37 3.91", "C -2.52 0.51 1.42", "H -2.53 0.68 0.35", "H -3.55 0.57 1.78", "H -1.96 1.32 1.89", "C -2.68 -2.54 1.01", "H -3.73 -2.56 1.34", "H -2.25 -3.52 1.24", "H -2.68 -2.41 -0.07", "C 0.68 -2.16 1.21", "O -0.23 -1.05 1.20", "H 1.00 -2.37 2.23", "H 1.55 -1.90 0.60", "H 0.21 -3.05 0.78"], "nearest_atoms_of_the_slab": ["H 0.00 0.00 0.00", "O 0.16 0.57 -0.80", "H -5.53 -3.39 -0.37", "O 3.69 -2.76 -0.69", "O -5.79 -2.46 -0.45", "O -3.06 -4.07 -2.21", "O -2.05 -5.67 -0.45", "O -0.47 -3.91 -1.77", "O -4.16 -0.74 -1.75", "H 2.64 0.56 -0.15", "O -3.00 1.61 -2.32", "O 0.70 -1.56 -2.31", "H -2.67 3.66 -0.43", "Si -3.12 0.05 -2.72", "O -1.65 -0.57 -2.50", "H 4.56 -2.50 -0.37", "Si -1.73 -4.93 -1.86", "Si -5.45 -1.72 -1.86", "O -3.57 3.71 -0.77", "H 0.00 2.98 -0.34", "H -1.75 -6.59 -0.36", "Si 0.58 -3.12 -2.72", "O 3.53 0.88 -0.34", "Si -0.11 -0.16 -2.23", "H -4.39 -5.83 -0.44", "O 2.04 -3.75 -2.49", "Si -3.81 3.00 -2.22", "Si 3.58 -3.35 -2.20"]}}, "orbital_levels_from_the_vacuum_eV": {"about": "A thin slab's edges differ from a thick crystal's, and may be those of either face. An empty level within 1.2 eV of the vacuum is left out.", "r²SCAN+rVV10": {"clean_slab_over_the_whole_zone": {"highest_filled": -8.31, "lowest_empty": -1.59}, "free_adsorbate": {"highest_filled": -6.44}, "with_the_adsorbate_on_the_mesh": {"highest_filled": -6.99, "shares_of_those_on_the_adsorbate": [0.96]}}, "HSE06": {"clean_slab_over_the_whole_zone": {"highest_filled": -9.17, "lowest_empty": -1.4}, "free_adsorbate": {"highest_filled": -7.24}, "with_the_adsorbate_on_the_mesh": {"highest_filled": -7.72, "shares_of_those_on_the_adsorbate": [0.97]}}}, "runs_below": "They are those on the slab with its adsorbate, and any that ran out of memory. The references' had like inputs, and are left out with their warnings. The first steps were stopped after six on purpose, which the DFT code can call a failure.", "run_times": ["relaxations with a learned potential, and not DFT (130 atoms): 55 s on one shared H100.", "search for poses with the learned potential PET-MAD-S 1.6.0 and D3 (130 atoms): 1,518 s on 16 vCPUs (AMD EPYC).", "r²SCAN+rVV10 first steps from several poses in the DFT code, 3 runs (130 atoms): 203 to 479 s each on 8 vCPUs (AMD EPYC).", "r²SCAN+rVV10 relaxation, 5 runs (130 atoms): 139 to 357 s each on 8 vCPUs (AMD EPYC, Intel Xeon).", "r²SCAN+rVV10 single point, 2 runs (130 atoms): 96 to 157 s each on 8 vCPUs (AMD EPYC).", "rev-vdW-DF2 and RPBE single points (130 atoms): 48 s on 8 vCPUs (AMD EPYC).", "HSE06 single point (130 atoms): 13 s on one H200.", "ωB97M-V single point (130 atoms): 19 s on one H200."]}